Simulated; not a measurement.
{"title": "Diffusion of Cr through ordered Ti₂CN, by Ti vacancies", "series": ["Cr in conducting nitrides, on a metal's site", "Guests in ordered Ti₂CN, on the Ti site"], "method": "Plane-wave PAW DFT in our DFT code, in a neutral periodic cell of the ideal crystal, of fixed size, at 0 K, with no zero-point energy or spin–orbit coupling. The learned potential PET-OMat-S 1.0 proposed starting structures, and gives none of the values. r²SCAN relaxed them with quicker settings: a 2×2×2 k-mesh, a smearing of 0.2 eV, coarser grids, larger cores for a host's late metals, and plane waves that fade out around 390 eV. r²SCAN's energies are single points at those structures, on a 6×6×6 mesh (interpolated from a coarser one) with that cutoff at 510 eV and a search for lower electronic and magnetic states, and are extrapolated from a smearing of 0.1 eV to none. PBEsol, RPBE and optB86b-vdW gave single points on the coarse mesh, with spin only where r²SCAN has moments and with those structures stretched to each one's own lattice, and take r²SCAN's correction for the mesh.", "search": "The potential found 23 forms and tried 92 paths between them. r²SCAN then made 16 relaxations, screened the saddles that could matter by single points, and made 16 climbing-image elastic bands, from bent starts. No saddle's vibrations were calculated. The search allows one vacancy, within 5.4 Å of the guest, and at most one host atom on a wrong site, so it leaves out clusters of vacancies. This is diffusion through the perfect lattice, while in a real film grain boundaries are often much faster.", "definitions": "The migration barrier is the highest saddle of the lowest path found on which the guest can travel without end, over the defect's lowest form. The pair has to travel as a whole, so the vacancy must also get round the guest, or leave it and come back. A binding energy is positive where the two attract. The activation energies are the highest saddle over the lone guest on its site, with and without the cost of making the vacancy, and hold at low temperature while few guests are paired. But where a vacancy costs less than the binding energy, most guests on these sites are paired in equilibrium, so the one with equilibrium vacancies counts from the pair, and equals the migration barrier. Clusters aren't allowed for. A guest that prefers another sort of site has to pay that difference too. A removed host atom joins its own pure element (hexagonal close-packed Ti; diamond; N₂ gas), so energies for different sites aren't for one equilibrium. A relaxation volume is by how much the defect would swell the crystal at a fixed shape (which the bulk modulus also assumes), and directions are on the conventional cell's three axes.", "known_errors": "Against measurements, the main method's activation energies with equilibrium vacancies, taken at a pure element's chemical potential or midway between the two and not at these records' narrower limits, were 51% off on average (2.25 eV, and at worst 101% too high, for Mo in MoSi₂) for 10 cases in TiC, ZrC, NbC, NiAl, MoSi₂, TiSi₂, CoSi₂ and TiN, and 9 were too high. That misses our mark for the values. The other functionals erred alike. The cell's size and the search's limits explain a part. The rest, which wasn't tested, is probably that real samples are off stoichiometry, and diffuse by clusters of defects or along boundaries. So diffusion in a real film may be many decades faster. The barrier wasn't checked apart from the other terms. In tests, a final mesh 1.6 times as dense moved 9 barriers by 0.01 eV on average (0.4% of their size, and 0.03 eV at most), and 21 vacancies' formation energies by 0.03 eV on average (1.4% of their size, and 0.13 eV at most). Cells of twice the size moved 14 barriers by 0.09 eV on average (3.0% of their size, and 0.39 eV at most), and 12 vacancies' formation energies by 0.07 eV on average (2.3% of their size, and 0.29 eV at most). VASP in our DFT code's place moved 7 barriers by 0.01 eV on average (0.3% of their size, and 0.02 eV at most), and 4 vacancies' formation energies by 0.01 eV on average (0.3% of their size, and 0.02 eV at most). The search can miss a lower path or form. Of 53 routes that a test searched again, twice as hard and with other potentials, 4 ended with a saddle or a resting form over 0.1 eV lower, and 2 with one that much higher, by up to 23% of the barrier. Binding energies are less sure in proportion. The denser mesh moved 7 of them by 0.03 eV on average (9% of their size, and 0.06 eV at most), and the larger cells moved 10 by 0.04 eV (10%, and 0.14 eV at most).", "host": {"name": "ordered Ti₂CN", "structure": "rock salt with C and N in the γ-LiFeO₂ order, as a model of the random alloy", "space_group": "I4_1/amd (141)", "r²SCAN lattice constants, Å": [4.272, 4.272, 8.582], "r²SCAN bulk modulus, GPa": 280, "supercell": "128 sites, at least 12.08 Å from their images", "formation energy, eV per atom": {"r²SCAN": -1.54, "PBEsol": -1.47, "RPBE": -1.24, "optB86b-vdW": -1.49}, "r²SCAN mean Bader charges, e": {"Ti": 1.83, "C": -1.9, "N": -1.76}}, "values": {"migration barrier, eV": {"r²SCAN": 4.34, "PBEsol": 4.2, "RPBE": 3.88, "optB86b-vdW": 4.12}, "vacancy's formation energy, eV": {"against pure Ti": {"r²SCAN": 5.65, "PBEsol": 6.03, "RPBE": 5.2, "optB86b-vdW": 5.8}}, "activation energy with equilibrium vacancies, eV": {"against pure Ti": {"r²SCAN": 9.85, "PBEsol": 10.06, "RPBE": 8.93, "optB86b-vdW": 9.76}}, "binding energy of the lowest pair, eV": {"r²SCAN": 0.14, "PBEsol": 0.17, "RPBE": 0.16, "optB86b-vdW": 0.16}, "activation energy at a fixed concentration of vacancies, eV": {"r²SCAN": 4.2, "PBEsol": 4.03, "RPBE": 3.72, "optB86b-vdW": 3.96}, "r²SCAN binding energy of a pair 5.22 Å apart, partly with the quicker settings, eV": -0.01, "the path's highest hop that moves the guest": {"in which": "the guest moves 2.9 Å", "its top over the lowest pair, eV": {"r²SCAN": 3.95, "PBEsol": 3.91, "RPBE": 3.55, "optB86b-vdW": 3.81}}, "directions": "That barrier is for travel in all three dimensions.", "agreement": "r²SCAN, PBEsol, RPBE and optB86b-vdW put the migration barrier from 3.88 to 4.34 eV, a spread of 11% of r²SCAN's value."}, "rates": {"about": "Each is log₁₀ of a rate in s⁻¹, as ν exp(−E/kT) with that functional's energy. ν is 7.1 THz, the frequency in a sine-shaped well of the limiting hop's r²SCAN height, length and mass. That leaves out the entropy and the number of equivalent hops, which can add two or more decades, and an error of 0.1 eV is 0.75 decades at 400 °C.", "one pair's passages over the highest saddle": {"100 °C": {"r²SCAN": -45.7, "PBEsol": -43.8, "RPBE": -39.5, "optB86b-vdW": -42.8}, "400 °C": {"r²SCAN": -19.6, "PBEsol": -18.6, "RPBE": -16.2, "optB86b-vdW": -18.0}, "800 °C": {"r²SCAN": -7.5, "PBEsol": -6.9, "RPBE": -5.4, "optB86b-vdW": -6.5}}}, "the lowest form, in r²SCAN": {"form": "The guest is on a site of Ti, 0.03 Å from its centre. Empty site: Ti (4.3 Å from the guest).", "guest's nearest atoms' distances, Å": {"N": [2.04, 2.12, 2.16], "C": [2.1, 2.13, 2.13]}, "guest's Bader charge, e": 1.46, "guest's Bader volume, Å³": 8.0, "guest's moment, μB": 2.21, "relaxation volume, Å³": -3.4, "atoms around the guest (x y z from it, Å)": "N 2.04 0.00 -0.04; C 0.02 0.00 2.10; N -2.12 0.00 -0.04; C 0.02 2.13 -0.04; C 0.02 -2.13 -0.04; N 0.02 0.00 -2.16; Ti 0.03 2.12 2.07; Ti 0.03 -2.12 2.07; Ti -2.11 2.12 -0.06; Ti -2.11 -2.12 -0.06; Ti -2.11 0.00 2.12; Ti 0.03 -2.11 -2.15; Ti 0.03 2.11 -2.15; Ti 2.19 2.06 -0.05; Ti 2.19 -2.06 -0.05; Ti 2.21 0.00 2.07; Ti -2.10 0.00 -2.19; Ti 2.21 0.00 -2.16"}, "the highest saddle, in r²SCAN": {"on a hop in which": "an atom of Ti moves 2.88 Å", "that atom's nearest atoms' distances, Å": {"N": [1.85, 2.18], "C": [1.91, 2.12]}, "guest's nearest atoms' distances, Å": {"N": [2.01, 2.21, 2.32], "C": [2.01, 2.04, 2.18], "Ti": [2.47]}, "guest's Bader charge, e": 1.35, "guest's Bader volume, Å³": 8.1, "guest's moment, μB": 1.81, "relaxation volume, Å³": 2.9, "guest's moment in the other methods, μB": {"PBEsol": 0.0, "RPBE": 1.16, "optB86b-vdW": 0.63}, "atoms around the guest (x y z from it, Å)": "N 2.00 -0.11 -0.15; C -0.14 -0.11 2.01; C -0.14 2.03 -0.14; C -0.21 -2.16 -0.24; N -0.18 -0.21 -2.19; N -2.32 0.12 0.07; Ti -1.84 -1.17 -1.16; Ti -0.14 2.03 1.97; Ti 2.00 -0.13 2.02; Ti 1.99 2.03 -0.18; Ti -0.22 -2.23 1.91; Ti -0.21 1.94 -2.26; Ti 1.97 -2.26 -0.19; Ti 1.96 -0.14 -2.32; Ti -2.30 -0.14 2.04; Ti -2.30 2.06 -0.18; Ti -0.05 -2.40 -2.43; N 2.00 2.02 1.99"}, "path": {"about": "Energies here are r²SCAN's with the quicker settings, over form A, which is the lowest with the final ones. These hops can be repeated without end, and each round advances the guest by 2.15 Å along [0 0 1] on average.", "forms": {"A": {"energy, eV": 0.0, "form": "The guest is on a site of Ti, 0.03 Å from its centre. Empty site: Ti (4.3 Å from the guest)."}, "B": {"energy, eV": 0.21, "form": "The guest is on a site of Ti, 0.06 Å from its centre. Empty site: Ti (3.0 Å from the guest)."}, "C": {"energy, eV": 0.18, "form": "The guest is on a site of Ti, 0.06 Å from its centre. Empty site: Ti (3.0 Å from the guest)."}}, "hops": [{"from": "A", "to": "B", "in which": "an atom of Ti moves 2.92 Å", "top, eV": 3.89}, {"from": "B", "to": "C", "in which": "an atom of Ti moves 2.88 Å", "top, eV": 4.28}, {"from": "C", "to": "C", "in which": "the guest moves 2.9 Å", "top, eV": 3.9}, {"from": "C", "to": "B", "in which": "an atom of Ti moves 2.88 Å", "top, eV": 4.28}, {"from": "B", "to": "B", "in which": "the guest moves 2.95 Å", "top, eV": 3.22}, {"from": "B", "to": "A", "in which": "an atom of Ti moves 2.92 Å", "top, eV": 3.89}]}, "run_times": ["r²SCAN relaxation of the perfect supercell, in our DFT code (128 atoms): 63 s on 16 vCPUs (AMD EPYC).", "r²SCAN single points at the full cutoff, on the fine mesh with a search for lower electronic states, and on the coarse mesh, in our DFT code, 2 runs (127 to 128 atoms): 909 to 1,407 s each on 16 vCPUs (AMD EPYC).", "single points in PBEsol, RPBE, optB86b-vdW, in our DFT code, 2 runs (127 to 128 atoms): 143 to 156 s each on 8 vCPUs (AMD EPYC).", "relaxations of a reference crystal or molecule in each functional, in our DFT code, 10 runs (2 to 8 atoms): 5 to 119 s each on 8 vCPUs (AMD EPYC).", "a search for forms and paths with the learned potential PET-OMat-S 1.0, which only proposes structures (127 atoms): 909 s on 8 vCPUs (AMD EPYC).", "a stretch of the search for the lowest path, which is many r²SCAN relaxations and elastic bands, in our DFT code (127 atoms): 630 s on one H100.", "r²SCAN single points at the full cutoff, on the fine mesh with a search for lower electronic states, and on the coarse mesh, in our DFT code, 7 runs (127 to 128 atoms): 28 to 40 s each on one H100.", "single points in PBEsol, RPBE, optB86b-vdW, in our DFT code, 2 runs (127 to 128 atoms): 26 to 143 s each on one H100.", "a search for single sites' forms with the learned potential PET-OMat-S 1.0, which only proposes structures, 2 runs (127 to 128 atoms): 68 to 212 s each on 4 vCPUs (AMD EPYC, Intel Xeon).", "r²SCAN relaxations of one site, in our DFT code, 2 runs (127 to 128 atoms): 399 to 420 s each on 8 vCPUs (AMD EPYC, Intel Xeon 6975P-C)."]}